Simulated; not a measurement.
{"material": "amorphous Al₈₂Si₁₂Hf₆ oxynitride with 50% N", "nominal_atomic_percent": {"Al": 36.09, "Hf": 2.64, "N": 27.99, "O": 27.99, "Si": 5.28}, "how_its_cells_were_made": "The learned potential PET-MAD-S 1.6 cooled 6 melts of about 100 atoms (starting temperature 3300 to 3900 K) at 72 to 86 K/ps, with its pressure corrected to DFT's, to 45% of their starting temperature, and then to 300 K in a few ps. VASP, in r²SCAN+rVV10 without spin, then relaxed each glass's atoms and volume at 0 K. Springs kept the hot anions from pairing. So fast a quench leaves more disorder than a real glass has, and the composition may really crystallise or unmix.", "cell": "Number 5 of 6. One cell's values scatter about the glass's.", "atoms_in_the_cell": {"Al": 36, "Hf": 2, "N": 28, "O": 28, "Si": 6}, "structure": {"method": "A learned potential's quench, last relaxed in r²SCAN+rVV10 by our DFT code.", "cubic_cell_side_angstrom": 10.403, "positions_angstrom": {"Al": [[7.72, 2.68, 0.18], [9.51, 0.03, 5.84], [7.81, 6.31, 7.1], [4.97, 5.87, 3.26], [0.33, 6.25, 2.42], [2.5, 5.63, 1.02], [5.64, 1.93, 2.34], [4.66, 8.84, 9.09], [6.94, 1.62, 5.42], [9.62, 7.06, 4.59], [8.08, 8.12, 9.51], [2.58, 7.24, 4.45], [5.52, 3.6, 7.77], [5.64, 9.9, 4.13], [10.13, 2.15, 9.11], [9.09, 10.33, 0.55], [4.56, 0.7, 6.88], [3.06, 0.29, 2.67], [0.51, 5.21, 5.65], [7.77, 7.93, 2.33], [7.91, 4.85, 2.38], [1.99, 10.08, 5.7], [1.36, 2.05, 6.66], [0.34, 0.55, 3.13], [2.07, 8.39, 0.2], [0.08, 3.28, 1.72], [2.22, 7.5, 7.53], [5.03, 7.71, 6.3], [5.29, 4.17, 0.56], [8.01, 3.3, 7.27], [1.61, 1.03, 0.52], [7.44, 4.76, 5.24], [9.55, 2.87, 4.53], [0.29, 9.79, 8.47], [1.52, 4.68, 8.51], [4.5, 1.41, 9.92]], "Hf": [[2.7, 3.5, 3.01], [7.3, 0.47, 8.21]], "N": [[4.06, 4.58, 7.51], [5.94, 7.25, 1.92], [5.93, 1.98, 6.92], [4.06, 4.69, 1.96], [6.86, 7.65, 6.34], [8.78, 1.83, 7.93], [1.22, 4.65, 1.93], [0.17, 0.54, 9.91], [0.95, 6.41, 4.22], [4.09, 7.4, 7.92], [9.08, 5.7, 5.79], [6.33, 8.29, 9.56], [8.92, 6.62, 2.92], [4.86, 0.16, 8.58], [4.18, 6.4, 5.14], [6.84, 4.75, 7.01], [4.38, 9.53, 2.98], [9.4, 8.68, 5.3], [6.7, 3.39, 1.57], [2.68, 5.5, 9.64], [1.81, 5.7, 6.86], [0.63, 0.29, 6.82], [1.48, 8.49, 8.86], [3.99, 8.08, 0.36], [5.41, 5.66, 9.88], [8.03, 3.04, 5.38], [7.63, 0.02, 6.07], [1.24, 1.9, 2.21]], "O": [[9.55, 2.84, 0.31], [10.3, 4.9, 9.11], [5.34, 2.99, 9.51], [1.79, 10.25, 3.94], [2.34, 8.37, 5.89], [2.2, 9.91, 1.24], [1.15, 2.91, 8.18], [2.95, 1.17, 6.23], [6.6, 5.16, 3.73], [6.23, 1.16, 3.87], [9.45, 10.38, 2.21], [7.86, 3.9, 9.19], [7.73, 0.91, 10.27], [9.25, 3.67, 2.97], [3.08, 4.03, 4.9], [8.5, 8.58, 0.75], [0.59, 3.36, 5.5], [3.88, 1.88, 2.98], [1.35, 7.14, 1.23], [8.52, 5.4, 0.77], [7.06, 8.84, 3.86], [2.87, 1.88, 10.17], [9.88, 1.16, 4.52], [3.45, 7.11, 2.83], [5.25, 0.96, 0.99], [8.43, 6.54, 8.78], [8.85, 9.38, 8.53], [4.9, 9.61, 5.78]], "Si": [[4.1, 5.8, 8.76], [5.61, 7.17, 0.18], [7.73, 8.8, 5.46], [8.83, 5.15, 9.63], [4.42, 8.21, 2.03], [3.38, 5.14, 6.08]]}}, "density": {"method": "The volume that VASP's r²SCAN+rVV10 gave after the learned potential's quench.", "known_error": "It was 4% from the measured density (root mean square) in 45 oxide glasses and dense films.", "g_per_cm3": 3.45}, "thermal_conductivity": {"method": "Calculated by the harmonic theory of Allen and Feldman, in r²SCAN+rVV10 without spin, by our plane-wave PAW DFT code. That relaxed the cell's atoms again at its volume, to 0.003 eV/Å, and found its force constants by perturbation theory, at 500 eV and Γ. They were interpolated to 4×4×4 wavevectors, with the long-ranged forces of the Born charges. A mode's diffusivity sums its couplings to the others by the heat flux, and we gave that sum's delta function a Gaussian's standard deviation of 1.6 meV, which is four spacings of the lower half of the modes. The modes have Bose–Einstein statistics, and the structure is frozen at every temperature. Anharmonicity, the long free paths of sound waves, any electrons' heat and a film's interfaces are left out.", "known_error": "It usually reads low, and it failed its check on films. For about 55 bulk oxide glasses at room temperature, it gave a median 0.8 of the measured value, and 0.65 to 1.1 for eight in ten. About a quarter of those were measured as diffusivities, which we multiplied by our own heat capacities. For 19 oxide and nitride films the median was 0.8 too, but that range was 0.5 to 1.6, and it predicted the changes between one laboratory's films no better than assuming none. In–Zn and In–Ga–Zn oxides read 0.45 to 0.75, and no oxide of Hf or Zr could be checked. Other temperatures are nearly unchecked, and the cold values can be much lower still, as Si₃N₄'s was at 100 K.", "at_300_k_w_per_m_k": 1.35, "along_x_y_and_z_at_300_k_w_per_m_k": [1.29, 1.34, 1.42], "by_temperature_w_per_m_k": {"100 K": 0.507, "150 K": 0.815, "200 K": 1.05, "250 K": 1.22, "300 K": 1.35, "400 K": 1.51, "500 K": 1.61, "600 K": 1.66}}, "dielectric_response": {"method": "Perturbation theory in r²SCAN+rVV10 by our DFT code, on a shifted 2×2×2 mesh, with the ions' part from the harmonic modes at Γ. One soft mode can dominate that part in a cell.", "known_error": "These weren't themselves checked against measurements. In 356 oxide cells both constants were a median 2% above those of a method in VASP, whose static constant erred by about 25% against measured oxides. That one was 1.6 to 1.8 times too high for five of nine films with much La or Zr, and only 0.4 to 0.6 of the four highest measured constants, those of Nb₂O₅, SrTa₂O₆, LaLuO₃ and a bismuth borate.", "electronic_dielectric_constant": 3.61, "static_dielectric_constant": 9.72, "mean_born_charges_e": {"Al": 2.7, "Hf": 4.23, "N": -2.36, "O": -2.06, "Si": 3.02}}, "run_times": ["r²SCAN+rVV10 relaxation, perturbation theory with a field and Allen–Feldman sums in our DFT code (100 atoms): 381 s on 16 vCPUs (AMD EPYC)."]}